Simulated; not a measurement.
{"formula": "Ag3PS3", "space_group": "R3c", "property": "spin–orbit splittings at the band edges", "method": {"name": "r²SCAN with spin–orbit coupling", "program": "dft", "known_error": "In our tests on 11 semiconductors with no atom heavier than tellurium, r²SCAN's split-off energies were typically 5% under the measured ones (in Carrier and Wei, arXiv:cond-mat/0403409), while its gaps are usually too narrow, and its spin splittings have had only one test against measurement (Sakano et al., arXiv:1205.3005)."}, "notes": ["The bands, and so the gap, were made self-consistent with spin–orbit coupling, with no atom moved.", "Coordinates of k are in the reciprocal axes of the conventional cell.", "The remaining notes are on the crystal's structure and ground state.", "r²SCAN puts Cu's and Ag's filled d levels too high, so such a compound's gap is typically 0.6 to 1.1 eV too narrow, and can close."], "caution": "The crystal's structure or ground state is in some doubt; see the notes after the results.", "values": {"r²SCAN_gap_without_the_coupling_eV": 1.47, "r²SCAN_gap_with_the_coupling_eV": 1.47, "valence_top_at": "Γ", "conduction_bottom_at": "zone-boundary point k = (0.5, 0.5, 0)", "valence_spin_splitting_meV": 0, "valence_spin_splitting_coefficient_α_eV_Å": "under 0.05", "conduction_spin_splitting_meV": 0, "conduction_spin_splitting_coefficient_α_eV_Å": 0.06}, "structure": {"cell": {"a": 10.458, "c": 9.39}, "sites": [["Ag", "18b", 0.0434, 0.4219, 0], ["P", "6a", 0, 0, 0.1068], ["S", "18b", 0.2106, 0.0967, 0.0019]], "relaxed_in": "r²SCAN", "starting_structure": "a guess, made by putting other elements into another crystal's structure, and relaxing or resizing it with learned potentials"}, "ground_state": {"method": "r²SCAN", "program": "dft", "energy_above_hull_meV_per_atom": 66, "magnetic_order": "none"}, "notes_on_the_results": {"notes": ["Without the coupling, neither edge is a threefold level that lies clear of the other bands, so no split-off energy is given.", "Spins at the valence edge: the band's two branches lie within 1 meV of each other. Near Γ they have no splitting that is linear in k, or one with a coefficient under 0.05 eV Å. The fit gives about 0.016, which is too small to be resolved here.", "Spins at the conduction edge: the band's two branches lie within 1 meV of each other. Near the zone-boundary point k = (0.5, 0.5, 0) they part by 2αk, with a linear coefficient α of 0.06 eV Å along [1 1 0] and next to nothing across it. The spins keep mostly to one axis, along [0 0 1]. Their component along it makes up 97% of their squared length, with each direction of k weighted by its splitting squared. Rashba's pattern makes up 67% of the spins' squared length, with the same weights.", "The remaining notes are on the crystal's structure and ground state.", "Another structure of this formula, one built by analogy with a form of Ag₃AsS₃, in space group C2/c, lies 35 meV per atom below the crystal."]}, "run_times": {"this_property": ["r²SCAN+SOC single point with band energies (14 atoms, 54 k-points, with a search for the band edges over many further k-points): 35 s on 16 vCPUs (AMD EPYC)."]}}